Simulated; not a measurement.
{"formula": "CaI2", "space_group": "P-3m1", "property": "the gap, split-off energies, and Rashba and valley splittings of an insulator", "method": {"name": "a study of the band edges with spin–orbit coupling, starting from the crystal as relaxed in r²SCAN+rVV10", "program": "dft", "settings": {"functional": "r2SCAN"}, "run_in": "r²SCAN with spin–orbit coupling", "as_run": ["The DFT code calculated the crystal again in r²SCAN with spin–orbit coupling, self-consistently and with no atom moved."], "in_general": "The DFT code finds the band edges self-consistently with spin–orbit coupling, on the ground state's structure. A Rashba or other linear coefficient is half the slope at which the spins' branches part, from where time reversal joins them. In r²SCAN, split-off energies lie typically 5% under the measurements in Carrier and Wei (arXiv:cond-mat/0403409). One giant Rashba splitting matches Sakano's photoemission (arXiv:1205.3005). The gaps are too narrow. The DFT code gives the levels and spins. Our own scripts take their differences and slopes, and take the crystal field out of a split-off energy by Hopfield's model."}, "notes": ["The DFT code calculated the crystal again in r²SCAN with spin–orbit coupling, self-consistently and with no atom moved.", "The crystal has an inversion, which with time reversal keeps every level twofold, so no band's spins are split."], "values": {"band_gap_with_spin–orbit_coupling_in_r²SCAN_in_eV": 3.66, "split-off_energy_of_the_valence_edge_in_r²SCAN_in_eV": null, "spin_splitting_at_the_valence_edge_in_r²SCAN_in_meV": 0, "linear_coefficient_of_the_valence_edge's_spin_splitting_in_r²SCAN_in_eV_Å": 0, "share_of_Rashba's_pattern_in_the_valence_edge's_spins_in_r²SCAN_in_%": 0, "share_of_the_valence_edge's_spins_on_one_axis_in_r²SCAN_in_%": null, "overall_share_of_the_valence_edge's_spins_on_one_axis_in_r²SCAN_in_%": null, "split-off_energy_of_the_conduction_edge_in_r²SCAN_in_eV": null, "spin_splitting_at_the_conduction_edge_in_r²SCAN_in_meV": 0, "linear_coefficient_of_the_conduction_edge's_spin_splitting_in_r²SCAN_in_eV_Å": 0, "share_of_Rashba's_pattern_in_the_conduction_edge's_spins_in_r²SCAN_in_%": 0, "share_of_the_conduction_edge's_spins_on_one_axis_in_r²SCAN_in_%": null, "overall_share_of_the_conduction_edge's_spins_on_one_axis_in_r²SCAN_in_%": null, "valley_splitting_of_the_valence_edge_in_r²SCAN_in_meV": 0}, "structure": {"cell": {"a": 4.468, "c": 6.973}, "sites": [["Ca", "1a", 0, 0, 0], ["I", "2d", "1/3", "2/3", 0.2541]], "relaxed_in": "r²SCAN+rVV10", "starting_structure": "a calculated one from the Materials Project"}, "notes_on_the_results": {"notes": ["Band gap with the coupling: 3.66 eV, indirect, from Γ to M, against 3.94 eV without it.", "Without the coupling, the valence edge at Γ has three levels within 237 meV. With it, the second pair of levels there lies 174 meV lower than the first, and the third 1.00 eV lower. The closest fit to one threefold level has a split-off energy of 895 meV. That doesn't count as a value, since without the coupling another level lies 848 meV lower, and the coupling here may be strong enough to mingle the two.", "Without the coupling, the conduction edge isn't a threefold level that lies clear of the other bands, so it gets no split-off energy."]}, "run_times": {"this_calculation": ["r²SCAN single point, 2 runs (3 atoms): 3 s (100 k-points) and 3 s (450 k-points) on 4 vCPUs.", "r²SCAN single point with band energies, 2 runs (3 atoms, 100 k-points): 3 s (bands at 69 k-points) and 4 s (bands at 34 k-points) on 4 vCPUs.", "r²SCAN+SOC single point with band energies (3 atoms, 100 k-points, with a search for the band edges over many further k-points): 12 s on 16 vCPUs (AMD EPYC).", "Together these used 4.1 vCPU-minutes."]}}